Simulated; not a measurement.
{"formula": "HfIr3Ga2", "space_group": "P4/mmm", "property": "optical response and colour of a metal", "method": {"name": "r²SCAN", "program": "dft", "known_error": "In our tests on 21 metals, its reflectance near 633 nm missed the measured one by 4 percentage points in the median, but by 19 to 28 in copper, TiN and AuAl₂, and in an earlier test by 38 in VN."}, "notes": ["The spectrum is that of independent particles, without local fields or spin–orbit coupling. The free electrons' damping isn't calculated, but taken as 0.1 eV. The transitions between bands are smeared by 0.1 eV, and their lifetimes, which would smooth peaks and dips, are left out.", "A reflectance is a flat surface's at normal incidence, and the colour is that of its mirror reflection in daylight. They and ε are means over polarisations. The film is free-standing and has that mean ε, and the sunlight is AM1.5G. The sphere is far smaller than the wavelength, and a value for a range is a mean over photon energy.", "The lowest plasmon is taken as the first energy at which ε₁ rises through zero with an ε₂ under 2, or under 5 if that zero is sharp. The strongest peak of energy loss can lie far higher. Over 8 eV ε₁ often grazes zero, so the plasmon can be many eV wide, and another zero could have counted. Its energy hasn't been tested against measurement."], "structure": {"cell": {"a": 2.986, "c": 10.034}, "sites": [["Hf", "1a", 0, 0, 0], ["Ir", "1d", 0.5, 0.5, 0.5], ["Ir", "2h", 0.5, 0.5, 0.1906], ["Ga", "2g", 0, 0, 0.3431]], "relaxed_in": "r²SCAN", "starting_structure": "a calculated one from the Alexandria database"}, "values": {"unscreened_plasma_energy_of_free_electrons_eV": 5.68, "least_unscreened_plasma_energy_over_polarisations_eV": 5.57, "polarisation_of_plasmon_and_onset": "none, as they are those of the mean ε", "lowest_plasmon_eV": 21.79, "interband_onset_eV": null, "reflectance_percent": {"450 nm": 46, "550 nm": 49, "633 nm": 46, "650 nm": 45}, "permittivity_at_633_nm": {"ε1": 10, "ε2": 18}, "interband_ε2": {"0.5 eV": 25, "0.75 eV": 15, "1 eV": 10, "1.25 eV": 8.5, "1.5 eV": 11, "2 eV": 18, "3 eV": 13, "5 eV": 11}, "colour_CIELAB": {"L*": 76, "a*": -5, "b*": 2, "C*": 5}, "sunlight_absorbed_by_an_opaque_piece_percent": 47, "daylight_through_a_10_nm_film_percent": 23, "width_of_hyperbolic_range_eV": 0.0, "absorption_of_a_small_sphere_in_water_um2_per_um3": {"400 to 700 nm": 13, "700 to 1350 nm": 8.4}, "mean_interband_ε2_from_800_to_2500_nm": 12}, "ground_state": {"method": "r²SCAN", "program": "dft", "energy_above_hull_meV_per_atom": 86, "magnetic_order": "none"}, "notes_on_the_results": {"notes": ["The free electrons' plasma energy is 5.68 eV (5.6 across c and 5.9 along c). The mean ε₁ first rises through zero at 1.32 eV, but with an ε₂ of 10 that is too damped to count as a plasmon. The lowest zero that is sharp, or has little loss, is the plasmon at 21.79 eV.", "Up to 8 eV, the mean ε₂ of the transitions between bands has a local peak of 19 at 2.3 eV. It is already over 1 at 0.3 eV, the lowest energy that is looked at, so no onset is given. A clear window, in which it stays under 1 just above the plasmon, is looked for only where the plasmon lies under 5 eV.", "At 633 nm, by axis, ε is 9.4 + 14i across c and 12 + 26i along c. Depending on the polarisation, it reflects 42% across c and 54% along c, a contrast of 11 points by the unrounded values.", "Between 0.5 and 5 eV, a small sphere of it in water absorbs with its most prominent peak at 1.21 eV, where its cross-section for each volume is 12 μm² per μm³ and ε is −1.8 + 9.0i for the polarisation that absorbs most. By 5 eV that cross-section has risen further, to 41. The sphere's plasmon needs ε₁ near −3.5 and a small ε₂.", "From 2.22 eV to 2.80 eV, ε₁ is negative for one polarisation and positive for another, and that is the widest of several such stretches. But to count as hyperbolic it has to be larger in size than ε₂ in both, and no such range is 0.05 eV wide. Within that stretch it comes nearest at 2.51 eV, where ε is 7.4 + 19i across c and −6.4 + 16i along c."]}, "run_times": {"this_property": ["r²SCAN single point with independent-particle optics (6 atoms, 600 k-points, 300-point k-mesh for the optics, 101 bands, k·p interpolation between the k-points): 59 s on 4 vCPUs (Intel Xeon)."]}}